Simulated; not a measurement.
{"formula": "K2Tl2P2S6", "space_group": "C2/m", "property": "relaxed structure and formation energy", "method": {"name": "r²SCAN+rVV10", "program": "our DFT code"}, "notes": ["The values with spin–orbit coupling rest on a further run, with no atom moved. All the others leave it out. In our tests on six compounds, our DFT code and VASP differed by 0.01 eV per atom on average in the coupling's effect on the formation energy.", "The hull is built from a list of measured and predicted phases of these elements, in the same method. Most of those were relaxed by a learned potential and then loosely by DFT, which in a few left the potential's cell as it was.", "Without spin–orbit coupling, which lowers free atoms of Tl, Pb, Bi and Po, the cohesive energy is too high.", "A label such as S1 counts that element's sites, in the structure's order.", "The formation energy is relative to bcc K, hcp Tl, black P (measured enthalpies usually start from red P or else from white P, which lies higher) and orthorhombic S₈.", "Our list of phases has no other structure of this formula, so none was compared.", "The gap in r²SCAN+rVV10 is typically 20 to 30% too narrow, by our tests.", "With spin–orbit coupling a gap in r²SCAN+rVV10 is usually too narrow, so it needn't be nearer the real one than the gap without."], "structure": {"cell": {"a": 11.005, "b": 7.781, "c": 8.027, "beta": 109.02}, "sites": [["K", "4i", 0.1356, 0, 0.4091], ["Tl", "4g", 0, 0.2319, 0], ["P", "4i", 0.4551, 0, 0.351], ["S", "4i", 0.3903, 0, 0.7377], ["S", "8j", 0.1502, 0.2834, 0.7173]], "relaxed_in": "r²SCAN+rVV10", "before_relaxation": {"source": "a calculated one from the Alexandria database", "space_group": "C2/m", "cell": {"a": 11.609, "b": 7.827, "c": 8.206, "beta": 103.65}, "sites": [["K", "4i", 0.1546, 0, 0.4197], ["Tl", "4g", 0, 0.2368, 0], ["P", "4i", 0.4625, 0, 0.3573], ["S", "4i", 0.3903, 0, 0.7428], ["S", "8j", 0.1345, 0.2841, 0.7028]]}}, "values": {"formation_energy_eV_per_atom": -0.762, "energy_above_hull_meV_per_atom": 47, "cohesive_energy_eV_per_atom": 3.44, "band_gap_eV": 2.66, "gap_is_direct": false, "least_direct_gap_eV": 2.68, "density_g_per_cm3": 3.79, "volume_Å3_per_atom": 27.08, "magnetic_order": "none", "formation_energy_with_spin_orbit_eV_per_atom": -0.74, "band_gap_with_spin_orbit_eV": 2.51, "least_direct_gap_with_spin_orbit_eV": 2.51, "dimensions_of_bonding": 3, "is_polar": false, "nearest_neighbours_Å": {"P–S": 2.02, "Tl–S": 2.93, "K–S": 3.16}, "neighbours": {"K": "7 S at 3.16 to 3.70 Å and 2 Tl at 3.62 Å [2 more S at 4.05 Å]", "Tl": "4 S (2 at 2.93 and 2 at 3.24 Å), 1 Tl at 3.61 Å and 2 K at 3.62 Å [TlS₄, all to one side, with angles of 66, 89, 103 and 166°; 2 more S at 3.78 Å]", "P": "3 S (2 at 2.02 and 1 at 2.05 Å) and 1 P at 2.27 Å", "S1": "1 P at 2.05 Å, 2 Tl at 2.93 Å and 1 K at 3.16 Å", "S2": "1 P at 2.02 Å, 1 Tl at 3.24 Å and 3 K (1 at 3.28, 1 at 3.31 and 1 at 3.70 Å)"}, "shortest_distances_of_other_pairs_Å": {"K–P": 3.7, "K–K": 3.72}, "lowest_mixture_of_other_formulas": [{"formula": "K4P2S6", "space_group": "P2_1/c", "share_of_atoms": 0.5, "formation_energy_eV_per_atom": -1.123, "structure_is_from": "the Materials Project"}, {"formula": "Tl4P2S6", "space_group": "Pbca", "share_of_atoms": 0.5, "formation_energy_eV_per_atom": -0.497, "structure_is_from": "the Materials Project"}], "energy_above_that_mixture_meV_per_atom": 47}, "notes_on_the_results": {"notes": ["DFT reaches this structure both by itself and after a learned potential has taken the relaxation's first steps. No distortion of lower symmetry was looked for, except any that an order of spins or orbitals brings, so the crystal may be unstable against one.", "Through its 4 S, Tl shares edges with 1 Tl and 2 P. Through its 3 S, P shares edges with 2 Tl. That count leaves out K.", "No moments survive from a start with parallel spins.", "The band gap is indirect, from Γ to a point near k = (0.56, 0, 0.27). The least direct gap lies at Γ. Here k is in the reciprocal axes of the conventional cell."], "on_the_method": {"known_error": "On compounds with a large volume per atom in our tests, it missed measured formation enthalpies by 0.06 eV per atom and volumes by 1.7% on average. Its competing phases and elements may have used any of our builds. Put on one zero, their energies agreed within 0.13 meV per atom in nine of ten, but about one magnetic run in fifty ended in another state."}}, "run_times": {"relaxation_and_ground_state": ["The learned potential PET-MAD, first guess at the structure, which DFT may not use (12 atoms): 11 s on 4 vCPUs (AMD EPYC).", "Our DFT code, r²SCAN+rVV10 single point, 3 runs (12 atoms): from 5 s (18 k-points) to 8 s (24 k-points, spin-polarised) on 4 vCPUs (AMD EPYC), summing to 21 s.", "Our DFT code, r²SCAN+rVV10 single point (12 atoms, 144 k-points): 9 s on 16 vCPUs (Intel Xeon).", "Our DFT code, r²SCAN+rVV10 relaxation (12 atoms, 30 k-points, 7 steps): 13 s on 16 vCPUs (Intel Xeon).", "Our DFT code, r²SCAN+rVV10 relaxation, 2 runs (12 atoms, 18 k-points): 6 s (2 steps) and 26 s (8 steps) on 4 vCPUs.", "Our DFT code, r²SCAN+rVV10 single point with band energies, 2 runs (12 atoms, 30 k-points): 10 s (bands at 76 k-points) and 10 s (bands at 32 k-points) on 16 vCPUs (Intel Xeon).", "Our DFT code, r²SCAN+rVV10 single point with band energies (12 atoms, 30 k-points, bands at 11 k-points): 7 s on 4 vCPUs (AMD EPYC).", "Our DFT code, r²SCAN+rVV10+SOC single point with band energies, 2 runs (12 atoms, 18 k-points): 5 s (bands at 10 k-points) and 5 s (with a search for the band edges over many further k-points) on 16 vCPUs (AMD EPYC).", "Together these used 19 vCPU-minutes."]}}